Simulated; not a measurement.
{"material": "amorphous La₆₂Hf₃₁Si₇ oxide", "family": "amorphous high-κ oxides", "design": {"base": "La", "second": "Hf", "second_percent": 31, "third": "Si", "third_percent": 7, "fourth": null, "fourth_percent": 0, "nitrogen": 0}, "nominal_atomic_percent": {"Hf": 11.52, "La": 23.05, "O": 62.83, "Si": 2.6}, "method": "One cell of this glass, which learned potentials quenched from the melt and DFT then relaxed. One cell's values scatter about the glass's. Springs kept the hot anions from pairing. So fast a quench leaves more disorder than a real glass has, and the composition may really crystallise or unmix. VASP then calculated the cells in r²SCAN+rVV10 at one k-point, without spin. A cell counts as relaxed if no force is over 0.15 eV/Å. A learned potential proposes how the ions follow a strain or a field, and directions in which it slides are pinned. That can leave one cell's modulus a fifth too high. The moduli are Voigt's averages, an upper bound. Neighbours are counted within 1.32 times the cation's usual distance to its three nearest anions, and their means are over the cations. The mean bond length averages each kind of bond's median. The formation energy is from the elements' crystals and molecules, whose runs had their own cutoff and k-meshes, with no correction. The electrons' responses are plain r²SCAN's. The spectrum is of independent electrons on a finer mesh, with the empty bands raised by HSE06's shift. Tauc's line is fitted where α is 30,000 to 200,000 per cm, and no gap is given where it ends well below the cells' lowest transitions. The index is at 633 nm, from ε∞ in a finite field, with that spectrum's dispersion.", "check_against_measurements": {"summary": "Against measurements on dense films and bulk glasses of oxides and oxynitrides, this method's mean error, and its root-mean-square error in a change, were: density 1% low and 5% (45 cases); Young's modulus 18% low and 21% (29 cases); index 1% high and 3% (34 cases); dielectric constant κ 3% low and 37% (76 cases); Tauc gap 13% low and 23% (31 cases, and 1 with no value). Over amorphous materials of all sorts, they were 1% high and 2% for 50 bond lengths, and 1% high and 13% for 53 coordination numbers. No formation energy or thermal conductivity was compared.", "properties": {"density": {"bar": "met", "least_change_taken_as_resolved": "12%"}, "Young's modulus": {"bar": "missed, with an error in a change of 21% (23% among films), against a bar of 11% and 64% for predicting no change", "least_change_taken_as_resolved": "26%"}, "refractive index": {"bar": "missed, with an error in a change of 4.1% among films, against a bar of 3.5% and 19% for predicting no change", "least_change_taken_as_resolved": "7%"}, "dielectric constant κ": {"bar": "missed, with an error in a change of 37% (45% among films), against a bar of 15% and 90% for predicting no change", "least_change_taken_as_resolved": "57%"}, "Tauc gap": {"bar": "missed, with an error in a change of 23%, against a bar of 9% and 39% for predicting no change", "least_change_taken_as_resolved": "26%"}, "mean bond length": {"bar": "missed, with an error in a change of 2.7% among films, against a bar of 2% and 22% for predicting no change", "least_change_taken_as_resolved": "4%"}, "mean coordination number": {"bar": "missed, with an error in a change of 13% (15% among films), against a bar of 10% and 69% for predicting no change", "least_change_taken_as_resolved": "17%"}}}, "known_limit": "In the comparison with measurements, five of nine films with much La or Zr had a calculated κ of 1.6 to 1.8 times the measured one, though two of LaLuO₃ had a third too little. So a rise in κ that comes from adding either may not be real.", "atoms_in_the_cell": {"Hf": 11, "La": 22, "O": 61, "Si": 3}, "density_g_per_cm3": 6.745, "youngs_modulus_gpa": 84.994, "mean_coordination": 6.167, "mean_bond_length_angstrom": 2.309, "formation_energy_ev_per_atom": -3.689, "bulk_modulus_gpa": 83.242, "shear_modulus_gpa": 31.957, "failures": [], "structure_from_the_learned_potential": {"cubic_cell_side_angstrom": 11.452, "positions_angstrom": {"Hf": [[1.973, 4.085, 2.449], [10.199, 2.089, 9.582], [8.464, 11.013, 7.753], [4.745, 9.969, 5.256], [11.212, 9.249, 1.641], [5.229, 1.221, 7.122], [10.681, 2.891, 4.578], [8.575, 8.353, 5.857], [5.786, 7.01, 6.397], [3.908, 10.536, 8.933], [1.963, 6.842, 11.424]], "La": [[2.537, 0.626, 3.596], [10.73, 10.736, 4.381], [7.051, 8.239, 9.555], [7.964, 3.715, 6.957], [4.428, 9.663, 0.725], [3.415, 1.836, 11.064], [1.627, 8.715, 6.456], [10.5, 6.877, 8.166], [1.383, 1.776, 7.171], [8.251, 10.882, 0.322], [9.877, 5.707, 0.269], [4.553, 3.532, 4.946], [5.183, 5.749, 0.622], [7.506, 5.109, 3.472], [7.214, 8.757, 2.798], [11.214, 1.598, 1.258], [3.824, 7.05, 3.506], [10.94, 6.686, 3.901], [4.121, 4.697, 8.699], [7.648, 1.142, 4.436], [0.604, 10.359, 9.878], [7.214, 2.973, 11.152]], "O": [[7.627, 10.591, 9.507], [5.084, 10.525, 7.268], [10.134, 0.426, 8.369], [5.456, 5.725, 4.978], [2.166, 10.566, 7.971], [8.689, 8.915, 7.836], [8.517, 3.196, 9.189], [0.566, 8.711, 3.476], [7.746, 4.88, 1.004], [3.484, 7.57, 1.194], [6.033, 6.785, 2.538], [0.863, 6.332, 6.472], [3.425, 1.819, 6.375], [9.384, 2.251, 5.961], [4.81, 9.28, 3.322], [0.024, 3.532, 2.774], [5.604, 3.251, 7.319], [11.077, 3.624, 10.986], [1.059, 8.62, 0.111], [0.592, 5.782, 9.95], [6.941, 3.304, 4.879], [1.203, 5.669, 1.317], [3.052, 4.779, 6.5], [9.596, 4.638, 4.488], [9.213, 1.587, 11.298], [8.582, 7.313, 4.054], [0.558, 1.122, 5.131], [11.341, 3.522, 8.498], [2.189, 3.564, 9.704], [6.811, 8.886, 0.441], [0.456, 8.473, 8.448], [10.491, 10.456, 0.126], [0.696, 3.743, 5.826], [0.528, 1.236, 10.212], [4.235, 0.551, 1.856], [7.26, 1.037, 7.101], [2.974, 10.938, 10.739], [5.327, 0.495, 5.042], [6.281, 2.39, 2.354], [4.806, 9.085, 9.927], [9.816, 1.41, 3.371], [6.095, 0.885, 0.167], [9.446, 9.933, 2.557], [8.673, 10.493, 5.666], [1.996, 2.474, 1.258], [10.31, 7.405, 1.682], [3.999, 8.02, 5.938], [6.525, 8.723, 5.48], [5.078, 3.73, 10.72], [1.838, 5.537, 4.211], [2.706, 2.848, 3.856], [0.69, 11.149, 2.349], [2.788, 10.336, 5.141], [3.505, 6.125, 10.433], [4.412, 1.037, 8.963], [7.842, 6.587, 6.65], [10.579, 8.302, 5.788], [6.794, 11.251, 2.41], [5.57, 6.556, 8.291], [9.016, 6.817, 9.97], [3.896, 4.908, 2.327]], "Si": [[1.629, 5.075, 5.796], [0.68, 4.134, 9.815], [5.813, 0.961, 1.788]]}}, "structure_relaxed_by_dft": {"cubic_cell_side_angstrom": 11.439, "positions_angstrom": {"Hf": [[1.969, 4.08, 2.449], [10.186, 2.085, 9.566], [8.463, 11.013, 7.738], [4.731, 9.959, 5.251], [11.215, 9.23, 1.64], [5.224, 1.216, 7.119], [10.677, 2.869, 4.586], [8.56, 8.363, 5.848], [5.78, 7.009, 6.391], [3.904, 10.531, 8.933], [1.955, 6.839, 11.401]], "La": [[2.535, 0.623, 3.596], [10.732, 10.696, 4.379], [7.051, 8.228, 9.538], [7.958, 3.74, 6.945], [4.417, 9.652, 0.73], [3.401, 1.841, 11.05], [1.629, 8.692, 6.454], [10.46, 6.864, 8.141], [1.386, 1.776, 7.204], [8.243, 10.867, 0.31], [9.873, 5.692, 0.263], [4.551, 3.528, 4.935], [5.177, 5.747, 0.618], [7.518, 5.091, 3.467], [7.218, 8.741, 2.791], [11.187, 1.602, 1.276], [3.811, 7.044, 3.496], [10.933, 6.672, 3.915], [4.139, 4.676, 8.683], [7.646, 1.139, 4.437], [0.605, 10.352, 9.867], [7.205, 2.954, 11.138]], "O": [[7.622, 10.61, 9.494], [5.075, 10.507, 7.26], [10.141, 0.422, 8.354], [5.455, 5.724, 4.972], [2.161, 10.558, 7.969], [8.667, 8.912, 7.826], [8.501, 3.185, 9.182], [0.604, 8.679, 3.463], [7.756, 4.848, 1.005], [3.47, 7.565, 1.195], [6.029, 6.773, 2.53], [0.813, 6.325, 6.43], [3.42, 1.838, 6.392], [9.367, 2.252, 5.967], [4.794, 9.279, 3.312], [0.016, 3.542, 2.782], [5.608, 3.256, 7.299], [11.078, 3.615, 10.978], [1.074, 8.627, 0.11], [0.588, 5.785, 9.94], [6.935, 3.301, 4.864], [1.211, 5.665, 1.317], [3.042, 4.796, 6.519], [9.595, 4.634, 4.513], [9.211, 1.591, 11.286], [8.582, 7.306, 4.063], [0.534, 1.117, 5.145], [11.293, 3.547, 8.481], [2.182, 3.559, 9.644], [6.812, 8.858, 0.43], [0.43, 8.469, 8.428], [10.482, 10.449, 0.133], [0.702, 3.726, 5.825], [0.552, 1.25, 10.157], [4.227, 0.552, 1.858], [7.251, 1.038, 7.088], [2.974, 10.931, 10.731], [5.303, 0.505, 5.036], [6.278, 2.388, 2.355], [4.8, 9.063, 9.909], [9.796, 1.41, 3.365], [6.089, 0.872, 0.161], [9.437, 9.898, 2.556], [8.659, 10.49, 5.647], [1.986, 2.462, 1.269], [10.309, 7.383, 1.678], [3.995, 8.015, 5.93], [6.517, 8.722, 5.471], [5.066, 3.714, 10.71], [1.847, 5.521, 4.207], [2.695, 2.842, 3.863], [0.678, 11.126, 2.355], [2.77, 10.326, 5.136], [3.492, 6.115, 10.411], [4.41, 1.045, 8.961], [7.846, 6.582, 6.654], [10.573, 8.335, 5.771], [6.794, 11.228, 2.41], [5.578, 6.54, 8.29], [8.99, 6.802, 9.952], [3.89, 4.889, 2.322]], "Si": [[1.622, 5.066, 5.797], [0.674, 4.138, 9.792], [5.81, 0.955, 1.791]]}}, "run_times": ["melt and quench on the learned potential PET-MAD-S 1.6 (with VASP's single points, to correct its pressure), 6 runs (97 to 102 atoms): 7,494 to 15,521 s each on 4 vCPUs (AMD EPYC).", "r²SCAN+rVV10 relaxation in VASP, 6 runs (97 to 102 atoms): 461 to 1,648 s each on 16 vCPUs (AMD EPYC, Intel Xeon).", "r²SCAN response to a field in VASP, 4 runs (97 to 102 atoms): 1,958 to 4,751 s each on 16 vCPUs (AMD EPYC, Intel Xeon).", "r²SCAN+rVV10 force constants in VASP, 4 runs (97 to 102 atoms): 927 to 1,208 s each on 16 vCPUs (AMD EPYC, Intel Xeon).", "r²SCAN+rVV10 elastic constants in VASP, 6 runs (97 to 102 atoms): 1,790 to 5,021 s each on 16 vCPUs (AMD EPYC, Intel Xeon).", "HSE06 levels in VASP, 4 runs (97 to 102 atoms): 339 to 633 s each on 16 vCPUs (AMD EPYC, Intel Xeon).", "r²SCAN optical spectrum in VASP, 4 runs (97 to 102 atoms): 994 to 2,278 s each on 16 vCPUs (AMD EPYC, Intel Xeon).", "r²SCAN response to a field in VASP (again, by damped steps, as the Born charges had missed their sum rule) (102 atoms): 2,635 s on 16 vCPUs (Intel Xeon)."]}